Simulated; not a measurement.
{"formula": "Mn3Cr3O8", "space_group": "C2/m", "property": "magnetic ground state among collinear orders", "method": {"name": "r²SCAN+U (U = 1.7 eV on Mn and 1 eV on Cr)", "program": "dft", "known_error": "On oxides and halides with a U in our tests, it told rightly whether a magnet has a net moment or is an antiferromagnet in 158 of 184, missed measured ordered moments by 0.3 μB on average, and gave an order to 10 of 11 that really have none. Its competing phases and elements may have used any of our builds. Put on one zero, their energies agreed within 0.13 meV per atom in nine of ten, but about one magnetic run in fifty ended in another state."}, "notes": ["The moments are spins alone, and a site's is that within a sphere whose radius is about 0.4 of its atom's shortest bond.", "A label such as Mn1 counts that element's sites, in the structure's order.", "In our tests on oxides, the gap in r²SCAN with a U missed measured ones by 0.5 eV on average, and was about as often too wide as too narrow.", "With a U, an order of the d orbitals can distort a crystal far more than it really does."], "caution": "Some of these results are doubtful; see the notes after them.", "values": {"magnetic_order": "ferrimagnetic", "kind_of_order_is_decided_in_this_method": true, "net_moment_μB_per_formula_unit": 3.0, "magnetisation_T": 0.23, "site_moments_μB": {"Mn1": -3.36, "Mn2": 3.97, "Cr2": -2.39, "Cr1": 2.48, "O2": -0.04, "O3": 0.04}, "list_of_orders_from_another_structure_or_filling": [{"order": "spins opposed in 2/3 of the Cr–Cr pairs at 3.00 Å, 2/3 of the Cr–Mn pairs at 3.01 Å and none of the Mn–Mn pairs at 3.52 Å", "energy_meV_per_magnetic_atom": -17.8}, {"order": "spins opposed in 2/3 of the Cr–Cr pairs at 3.00 Å, 2/3 of the Cr–Mn pairs at 3.01 Å and half of the Mn–Mn pairs at 3.52 Å", "energy_meV_per_magnetic_atom": -15.2}, {"order": "spins opposed in 2/3 of the Cr–Cr pairs at 3.00 Å, 1/3 of the Cr–Mn pairs at 3.01 Å and half of the Mn–Mn pairs at 3.52 Å", "energy_meV_per_magnetic_atom": -14.9}, {"order": "Cr opposed to Mn (spins opposed in none of the Cr–Cr pairs at 3.00 Å, all of the Cr–Mn pairs at 3.01 Å and none of the Mn–Mn pairs at 3.52 Å)", "energy_meV_per_magnetic_atom": -11.9}, {"order": "the ground state's order (spins opposed in 2/3 of the Cr–Cr pairs at 3.00 Å, 1/3 of the Cr–Mn pairs at 3.01 Å and all of the Mn–Mn pairs at 3.52 Å)", "energy_meV_per_magnetic_atom": -8.4}, {"order": "parallel spins", "energy_meV_per_magnetic_atom": 0}]}, "structure": {"cell": {"a": 10.342, "b": 5.977, "c": 5.905, "beta": 123.6}, "sites": [["Mn", "2a", 0, 0, 0], ["Mn", "4i", 0.3796, 0, 0.1235], ["Cr", "2c", 0, 0, 0.5], ["Cr", "4f", 0.25, 0.25, 0.5], ["O", "4i", 0.2326, 0, 0.7088], ["O", "4i", 0.2538, 0, 0.2843], ["O", "8j", 0.0177, 0.2195, 0.2602]], "relaxed_in": "r²SCAN+U (U = 1.7 eV on Mn and 1 eV on Cr)", "starting_structure": "a calculated one from the Materials Project"}, "ground_state": {"method": "r²SCAN+U", "program": "dft", "energy_above_hull_meV_per_atom": 10}, "notes_on_the_results": {"notes": ["By their coarse meshes of k-points, the list's energies can be several meV off.", "The runs in the list of orders had another structure, spin state or filling of the orbitals than the ground state, so their energies don't measure the coupling of its spins.", "The crystal's relaxation began in space group R-3m with 14 atoms in the primitive cell, and didn't keep that symmetry.", "Spins are opposed in all of the Cr1–Mn1 pairs at 2.95 Å and in all of the Cr1–Cr2 pairs at 2.99 Å.", "This is the lowest state found from 15 collinear starts. The list's distances and energies, per Mn or Cr atom, are from rougher runs with fewer k-points, on the structure to which parallel spins first relaxed. With the two compared states relaxed and with the full k-points, this state lies 26 meV per Mn or Cr atom below parallel spins. The order that is lowest in the list ends 8.9 meV per Mn or Cr atom above this one. The list leaves out further states, from −12.3 up.", "This order ends lower than in the list, after a relaxation that strains the crystal by up to 2.2% and shifts atoms by up to 0.12 Å.", "Parallel spins gain 28 meV per Mn or Cr atom by a distortion that changes the crystal's symmetry, to which an opposed order led, and the comparison allows for that.", "The electrons with a U may settle in several states, and this is the lowest that a search found in this cell. The orbitals with a U have less symmetry than the starting structure, and the atoms were free to follow."]}}